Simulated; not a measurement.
{"formula": "Cu2HgSiTe2Se2", "space_group": "C2", "property": "point defect", "of": {"defect": "interstitial H"}, "method": {"name": "HSE06 supercell at one k-point, with the atoms held where r²SCAN+rVV10 left them after a search in PBEsol, and corrected for its size", "program": "VASP 6.6.1, with our DFT code for the band gap and the permittivities, our DFT code for the step to the valence-band top, and pydefect 0.10.1 for the correction", "known_error": "Hydrogen's levels were 0.09 eV from measured ones on average in eight semiconductors. Any check of this hybrid's levels against measurement, here or in the notes, used r²SCAN's step from the supercell's highest filled level to the valence-band top. None was repeated with the hybrid's own step, which is used here. That step is calculated in our DFT code, and is taken to be the same in VASP."}, "notes": ["Only its likeliest places were calculated, so a lower one may have been missed. Only the nearest neighbours are listed, so longer bonds may be left out.", "The remaining notes are on the crystal's structure and ground state.", "r²SCAN+rVV10 puts Cu's and Ag's filled d levels too high, so such a compound's gap is typically 0.6 to 1.1 eV too narrow, and can close."], "caution": "Some of these results are doubtful; see the notes after them.", "structure": {"cell": {"a": 12.661, "b": 5.932, "c": 5.909, "beta": 116.7}, "sites": [["Cu", "4c", 0.2499, 0, 0.2774], ["Hg", "2a", 0, 0.507, 0], ["Si", "2b", 0, 0.0332, 0.5], ["Te", "4c", 0.1391, 0.7859, 0.8607], ["Se", "4c", 0.1297, 0.2366, 0.4011]], "relaxed_in": "r²SCAN+rVV10", "starting_structure": "a calculated one from the Open Quantum Materials Database"}, "values": {"host_band_gap_eV": 0.84, "stable_charges": [1, -1], "transition_levels": [{"charges": "+1/-1", "above_valence_band_eV": 0.43, "below_conduction_band_eV": 0.4}]}, "ground_state": {"method": "r²SCAN+rVV10", "program": "our DFT code", "energy_above_hull_meV_per_atom": 31, "magnetic_order": "none"}, "notes_on_the_results": {"notes": ["Charges from +1 to −1 were calculated, in a supercell of 48 atoms whose images lie 11.0 Å apart. There, at one mean-value k-point, away from Γ, VASP relaxed 13 defect structures with PBEsol, and then, with r²SCAN+rVV10, the best at each charge that the defect held. A relaxation stops, often at its first step in the second functional, once it is predicted to gain under 4 meV more in the first or 8 meV in the second, and that gain is counted. One that runs out of steps may have up to 50 meV left. The size correction (after Kumagai and Oba) uses a static permittivity of 12.4 to 15.8 by axis, from our DFT code's perturbation theory with r²SCAN. That functional gives this crystal a direct gap of only 0.25 eV, so the permittivity is a rough one, from a coarse k-mesh that avoids the points of high symmetry.", "VASP then ran HSE06 on two of the defect's structures and on the perfect cell, with the atoms held. Those are the states that were stable in r²SCAN or might become so, and the hybrid hasn't tested any other charge. The valence-band top is the perfect cell's highest level, moved by HSE06's own step from its k-point to the true top, and the gap of 0.8 eV is HSE06's by our DFT code. These values leave out spin–orbit coupling, which narrows the ground state's gap by 0.06 eV. The step from the perfect cell's highest filled level to the valence-band top is 0.36 eV, by two HSE06 runs in our DFT code on r²SCAN+rVV10's structures: the perfect supercell at its one k-point, and the crystal's own cell on a k-mesh. Having only one k-point shifts that level, usually downwards through the exact exchange, and counting the step from it cancels that error.", "As the Fermi level rises through the gap, the defect's charge goes from +1 to −1. (+1/−1) lies 0.43 eV above the valence-band top and 0.40 eV below the conduction-band bottom. It takes more than one electron at once (negative U), and there the charge 0 lies 0.40 eV higher by a hydrogen-like estimate.", "Counting from the valence-band top, the study from r²SCAN+rVV10's energies, in the same gap, has (+1/−1) at 0.40 eV.", "At a charge of +1, it has 1 Se at 1.55 Å and 1 Cu at 1.85 Å. At a charge of −1, it has 1 Si at 1.50 Å."]}, "run_times": {"this_property": ["Our DFT code, r²SCAN single point, 2 runs (8 atoms): 9 s (48 k-points) and 23 s (200 k-points) on 4 vCPUs (AMD EPYC).", "Our DFT code, r²SCAN single point with band energies (8 atoms, 135 k-points, bands at 172 k-points): 20 s on 16 vCPUs (AMD EPYC).", "Our DFT code, r²SCAN single point with band energies (8 atoms, 135 k-points, bands at 5 k-points): 14 s on 4 vCPUs (AMD EPYC).", "Our DFT code, HSE06 single point with band energies, 2 runs (8 atoms, 75 k-points): 95 s (bands at 1 k-point) and 2.4 min (bands at 5 k-points) on 16 vCPUs (AMD EPYC).", "Our DFT code, HSE06 single point (8 atoms, 75 k-points): 59 s on 16 vCPUs (AMD EPYC).", "Our DFT code, r²SCAN single point with band energies (8 atoms, 5×5×5 k-mesh, bands at 4 k-points): 13 s on 4 vCPUs (AMD EPYC 9R45).", "Our DFT code, r²SCAN DFPT permittivity and Born charges with their ground state (8 atoms, 50 k-points): 7.2 min on 4 vCPUs (AMD EPYC 9R45).", "Our DFT code, r²SCAN DFPT Γ-point phonons with their ground state (8 atoms, 50 k-points): 57 min on 4 vCPUs (Intel Xeon 6975P-C).", "pydefect, finite-size charge corrections, 15 runs: 2 to 3 s each on 4 vCPUs, summing to 31 s.", "Our DFT code, HSE06 single point of the perfect supercell for the step to the valence-band top (48 atoms, 1 k-point): 14 s on 16 vCPUs (Intel Xeon).", "Our DFT code, HSE06 single point with band edges for the step to the valence-band top (8 atoms, 125 k-points): 18 s on 16 vCPUs (Intel Xeon).", "Its runs, timed or not, include those on the perfect crystal, and the semilocal search for the defect's structures."]}}